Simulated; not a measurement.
{"formula": "AgRh5Se8", "space_group": "F-43m", "property": "Bader charges", "method": {"name": "r²SCAN, with Bader's analysis of the density", "program": "our DFT code", "known_error": "In our tests on over 100 crystals, our DFT code's and VASP's mean charges of an element differed by 0.01 e in the median, and by about 0.3 e at most, in perchlorates, where our DFT code's match a calculation with all the electrons."}, "notes": ["Sites are numbered by element in the order of the structure's list, and are given only where an element's atoms differ by 0.05 e or more.", "A Bader charge is not an oxidation state: in a salt it's usually smaller, and in an alloy it also counts how the atoms share the space.", "Our own script averages the atoms' charges, and gives any maximum of the density on a bond between two like atoms of a non-metal or metalloid to those atoms.", "Electrons between the atoms, as in an electride, count as an atom's unless the density has a maximum there.", "The remaining notes are on the crystal's structure and ground state.", "r²SCAN can give a metal moments that are too large, or that the real one lacks, and can choose the wrong order."], "caution": "The crystal's structure or ground state is in some doubt; see the notes after the results.", "values": {"mean_charges_e": {"Ag": 0.31, "Rh": 0.31, "Se": -0.23}, "charges_of_unlike_sites_e": {"Rh1": 0.25, "Rh2": 0.33, "Se1": -0.26, "Se2": -0.21}, "mean_basin_volumes_Å3": {"Ag": 22.1, "Rh": 16.8, "Se": 22.5}}, "structure": {"cell": {"a": 10.461}, "sites": [["Ag", "4a", 0, 0, 0], ["Rh", "4c", 0.25, 0.25, 0.25], ["Rh", "16e", 0.626, 0.626, 0.626], ["Se", "16e", 0.3848, 0.3848, 0.3848], ["Se", "16e", 0.86, 0.86, 0.86]], "relaxed_in": "r²SCAN", "starting_structure": "a calculated one from the Alexandria database"}, "ground_state": {"method": "r²SCAN", "program": "our DFT code", "energy_above_hull_meV_per_atom": 43, "magnetic_order": "antiferromagnetic"}, "notes_on_the_results": {"notes": ["The remaining notes are on the crystal's structure and ground state.", "The ground state leaves out spin–orbit coupling, which is strong on Rh, and can change or remove the moments, and with them the order and any gap."]}, "run_times": {"this_property": ["Our DFT code, r²SCAN single point with Bader charges (28 atoms, 216 k-points, spin-polarised): 3.5 min on 16 vCPUs (Intel Xeon)."]}}